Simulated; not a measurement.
{"formula": "Rb3AgU2Se6", "space_group": "C2/m", "property": "electric field gradients and quadrupole couplings", "method": {"name": "r²SCAN+rVV10", "program": "dft", "known_error": "In our tests on 74 crystals, none a known magnet or with a U, 83 quadrupole couplings lay typically 10% from the measured ones, but small ones can be far off, and in four salts with nearly degenerate d orbitals Fe's Mössbauer splittings were mostly 1.6 to 3 times too large."}, "notes": ["The gradients are for atoms at rest. Vzz is the tensor's principal value of largest size. A coupling is the size of eQVzz/h, for the isotope's tabulated quadrupole moment Q (Stone, IAEA, INDC(NDS)-0833, 2021). A site's number counts its element's sites in the structure's order.", "Spin–orbit coupling is left out, which can move the gradients at and beside U. In our tests it moved some heavy elements' by next to nothing, and Bi's in Bi₂Se₃ by over half.", "The gradients are those of the magnetic state, whose order, uneven filling of the orbitals or slight distortion can give a site a gradient or an asymmetry that the structure's symmetry forbids. Where it makes a site's atoms differ, the largest is given. An NQR line leaves out the hyperfine field of that order, which would split it.", "The remaining notes are on the crystal's structure and ground state.", "A partly filled 5f shell has several states in r²SCAN, and a calculation can end in one that is up to 0.1 eV per atom above the lowest, with another gap and another ranking of the magnetic orders.", "The ground state's moments on uranium are the spins alone, without the orbital moments that spin–orbit coupling brings. The real moments on uranium, and their order, may be quite different, or they may vanish.", "r²SCAN puts the filled 5f levels of uranium too high and the empty ones too low, which can close a gap, and then makes its magnetic order unreliable.", "The ground state's two gaps alone don't show whether spin–orbit coupling has inverted the bands.", "r²SCAN+rVV10 can give a metal moments that are too large, or that the real one lacks, and can choose the wrong order."], "caution": "Some of these results are doubtful; see the notes after them.", "values": {"sites": {"Rb1": {"Vzz_1e21_V_per_m2": -6.07, "asymmetry": 0.14, "Vzz_axis": "at 33° to its shortest bond (to Se)", "isotope": "87Rb", "quadrupole_coupling_size_MHz": 19.6, "highest_NQR_line_MHz": 9.82}, "Rb2": {"Vzz_1e21_V_per_m2": -5.84, "asymmetry": 0.04, "Vzz_axis": "at 43° to its shortest bond (to Se)", "isotope": "87Rb", "quadrupole_coupling_size_MHz": 18.9, "highest_NQR_line_MHz": 9.43}, "Ag": {"Vzz_1e21_V_per_m2": 2.44, "asymmetry": 0.45}, "U": {"Vzz_1e21_V_per_m2": null}, "Se1": {"Vzz_1e21_V_per_m2": 4.1, "asymmetry": 0.41}, "Se2": {"Vzz_1e21_V_per_m2": 3.58, "asymmetry": 0.24}}}, "structure": {"cell": {"a": 7.291, "b": 12.64, "c": 8.241, "beta": 106.87}, "sites": [["Rb", "2a", 0, 0, 0], ["Rb", "4g", 0, 0.3429, 0], ["Ag", "2d", 0, 0.5, 0.5], ["U", "4h", 0, 0.1674, 0.5], ["Se", "4i", 0.218, 0, 0.6943], ["Se", "8j", 0.2417, 0.3245, 0.7008]], "relaxed_in": "r²SCAN+rVV10", "starting_structure": "a calculated one from the Alexandria database"}, "ground_state": {"method": "r²SCAN+rVV10", "program": "dft", "energy_above_hull_meV_per_atom": 45, "magnetic_order": "ferromagnetic", "kind_of_order_is_decided_in_this_method": false}, "notes_on_the_results": {"notes": ["In 10²¹ V/m², Vzz comes out as −1.16 (asymmetry 0.63) at U. That isn't given as a value, since the f shell may be partly filled, and this calculation can't be relied on for which of its orbitals are filled.", "At Ag, Se1 and Se2, a coarser mesh of k-points may change the gradient by up to a quarter, or by 0.04 × 10²¹ V/m² where it is small.", "The remaining notes are on the crystal's structure and ground state.", "The magnetic order is undecided, since the states that were compared may fill their orbitals differently.", "The gap depends on the magnetic order: on the k-points of the final runs in r²SCAN+rVV10, an order with opposed spins at +18.4 meV per U has a gap of about 0.4 eV, where the given order has none.", "The ground state's bands, in r²SCAN+rVV10, touch or overlap only slightly, and that functional can close a real gap."]}, "run_times": {"this_property": ["r²SCAN+rVV10 single point with electric field gradients, 2 runs (12 atoms, spin-polarised): 91 s (240 k-points) and 2.6 min (567 k-points) on 16 vCPUs (Intel Xeon)."]}}